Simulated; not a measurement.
{"formula": "BaCaLaBiO6", "space_group": "P-1", "property": "spin–orbit splittings at the band edges", "method": {"name": "r²SCAN with spin–orbit coupling", "program": "dft", "known_error": "In our tests on 11 semiconductors with no atom heavier than tellurium, r²SCAN's split-off energies were typically 5% under the measured ones (in Carrier and Wei, arXiv:cond-mat/0403409), while its gaps are usually too narrow, and its spin splittings have had only one test against measurement (Sakano et al., arXiv:1205.3005)."}, "notes": ["The bands, and so the gap, were made self-consistent with spin–orbit coupling, with no atom moved.", "The crystal has an inversion, which with time reversal keeps every level twofold, so no band's spins are split.", "Coordinates of k are in the reciprocal axes of the conventional cell.", "The remaining notes are on the crystal's structure and ground state.", "The gap in r²SCAN is typically 20 to 30% too narrow, by our tests."], "values": {"r²SCAN_gap_without_the_coupling_eV": 2.48, "r²SCAN_gap_with_the_coupling_eV": 2.49, "valence_top_at": "zone-boundary point k = (0, 0.5, −0.5)", "conduction_bottom_at": "zone-boundary point k = (0.5, −0.5, 0)", "valence_spin_splitting_meV": 0, "valence_spin_splitting_coefficient_α_eV_Å": 0, "conduction_spin_splitting_meV": 0, "conduction_spin_splitting_coefficient_α_eV_Å": 0}, "structure": {"cell": {"a": 6.027, "b": 6.125, "c": 8.689, "alpha": 90.04, "beta": 90.36, "gamma": 90.19}, "sites": [["Ba", "2i", 0.0078, 0.5381, 0.7506], ["Ca", "2i", 0.4973, 0.0349, 0.7518], ["La", "1a", 0, 0, 0], ["La", "1h", 0.5, 0.5, 0.5], ["Bi", "1b", 0, 0, 0.5], ["Bi", "1e", 0.5, 0.5, 0], ["O", "2i", 0.116, 0.0067, 0.2673], ["O", "2i", 0.1803, 0.2868, 0.537], ["O", "2i", 0.2084, 0.3183, 0.9747], ["O", "2i", 0.2884, 0.8224, 0.5674], ["O", "2i", 0.3302, 0.7935, 0.9354], ["O", "2i", 0.4331, 0.5757, 0.2336]], "relaxed_in": "r²SCAN", "starting_structure": "a calculated one from the Materials Project"}, "ground_state": {"method": "r²SCAN", "program": "dft", "energy_above_hull_meV_per_atom": 62, "magnetic_order": "none"}, "notes_on_the_results": {"notes": ["Without the coupling, the valence edge at the zone-boundary point k = (0, 0.5, −0.5) has three levels within 123 meV. With it, the second pair of levels there lies 79 meV lower than the first, and the third 148 meV lower. The closest fit to one threefold level has a split-off energy of 64 meV. That doesn't count as a value, since without the coupling another level lies only 112 meV beyond them, and may be among those pairs.", "Without the coupling, the conduction edge isn't a threefold level that lies clear of the other bands, so it gets no split-off energy.", "The remaining notes are on the crystal's structure and ground state.", "Another structure of this formula, one from the Materials Project in space group P4_2/nnm, lies 45 meV per atom below the crystal."]}, "run_times": {"this_property": ["r²SCAN+SOC single point with band energies (20 atoms, 36 k-points, with a search for the band edges over many further k-points): 32 s on 16 vCPUs (AMD EPYC)."]}}